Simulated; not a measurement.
{"series": "Adatoms on Cu(111) with Zr in a quarter of its top layer", "what_changes": "the adatom", "about": "These values are gathered from the members' own records, and the series may have further members that aren't given here. A pair of members is compared in the methods that have both. The methods disagree on it if two put it in opposite orders, each by more than any stated margin, and it's otherwise too close to tell if one is within that margin. Signs are counted likewise. A percentage is null where the mean size is within the margin. Agreement between methods doesn't show that they're right.", "quantities": [{"quantity": "barrier for hopping, in the easiest direction, in eV", "methods_and_checks": ["Plane-wave PAW in the DFT code. Sites and paths were searched on a learned potential that was corrected to each member's first method, and were converged in every semilocal one, while any hybrid's values are single points. A barrier for hopping is the highest saddle on the lowest route that was found from the adatom's lowest site to a copy of it, less that site's energy. On flat faces, mostly of metals, r²SCAN+rVV10's barriers have a median error of 26% against 87 measurements, which misses our mark of 20%. No strained, capped, alloyed or partly covered metal was among them."], "members": [{"member": "Co", "note": "Its own record lists a doubt, and the adatom is only metastable on the surface. A rearranged structure has an adsorption energy of -4.20 eV in r²SCAN+rVV10.", "r²SCAN+rVV10": 0.547, "PBEsol": 0.375, "RPBE": 0.347}, {"member": "Cu", "r²SCAN+rVV10": 0.728, "PBEsol": 0.669, "RPBE": 0.521}, {"member": "Mo", "r²SCAN+rVV10": 0.087, "PBEsol": 0.063, "RPBE": 0.048}, {"member": "Ru", "note": "Its own record lists a doubt, and the adatom is only metastable on the surface. A rearranged structure has an adsorption energy of -5.35 eV in r²SCAN+rVV10.", "r²SCAN+rVV10": 0.348, "PBEsol": 0.336, "RPBE": 0.257}, {"member": "W", "note": "Its own record lists a doubt, and the adatom is only metastable on the surface.", "r²SCAN+rVV10": 0.076, "PBEsol": 0.028, "RPBE": 0.114}], "agreement": {"margin": 0.02, "all methods": {"on_each_member's_sign": {"agree": 5, "disagree": 0}, "on_each_pair's_order": {"agree": 9, "disagree": 1}}, "PBEsol against r²SCAN+rVV10": {"on_each_member's_sign": {"agree": 5, "disagree": 0}, "on_each_pair's_order": {"agree": 9, "disagree": 0, "too_close_to_tell": 1}, "mean_difference": -0.063, "mean_absolute_difference_as_percent_of_the_mean_size": 17.6, "mean_absolute_difference_in_changes_between_members_as_percent_of_their_mean_size": 20.1}, "RPBE against r²SCAN+rVV10": {"on_each_member's_sign": {"agree": 5, "disagree": 0}, "on_each_pair's_order": {"agree": 9, "disagree": 0, "too_close_to_tell": 1}, "mean_difference": -0.0998, "mean_absolute_difference_as_percent_of_the_mean_size": 32.2, "mean_absolute_difference_in_changes_between_members_as_percent_of_their_mean_size": 36.9}}}, {"quantity": "barrier for exchange with a surface atom, in eV", "methods_and_checks": ["Plane-wave PAW in the DFT code. Sites and paths were searched on a learned potential that was corrected to each member's first method, and were converged in every semilocal one, while any hybrid's values are single points. In an exchange the adatom takes a surface atom's place, and that atom becomes the adatom. On flat faces, mostly of metals, r²SCAN+rVV10's barriers have a median error of 26% against 87 measurements, which misses our mark of 20%. No strained, capped, alloyed or partly covered metal was among them."], "members": [{"member": "Co", "note": "Its own record lists a doubt, and the adatom is only metastable on the surface. A rearranged structure has an adsorption energy of -4.20 eV in r²SCAN+rVV10.", "r²SCAN+rVV10": 0.698, "PBEsol": 0.693, "RPBE": 0.486}, {"member": "Cu", "r²SCAN+rVV10": 0.775, "PBEsol": 0.728, "RPBE": 0.514}, {"member": "Ru", "note": "Its own record lists a doubt, and the adatom is only metastable on the surface. A rearranged structure has an adsorption energy of -5.35 eV in r²SCAN+rVV10.", "r²SCAN+rVV10": 0.737, "PBEsol": 0.675, "RPBE": 0.534}, {"member": "W", "note": "Its own record lists a doubt, and the adatom is only metastable on the surface.", "PBEsol": 0.67, "RPBE": 0.476}], "agreement": {"margin": 0.02, "all methods": {"on_each_member's_sign": {"agree": 4, "disagree": 0}, "on_each_pair's_order": {"agree": 2, "disagree": 0, "too_close_to_tell": 4}}, "RPBE against PBEsol": {"on_each_member's_sign": {"agree": 4, "disagree": 0}, "on_each_pair's_order": {"agree": 2, "disagree": 0, "too_close_to_tell": 4}, "mean_difference": -0.189, "mean_absolute_difference_as_percent_of_the_mean_size": 27.3, "mean_absolute_difference_in_changes_between_members_as_percent_of_their_mean_size": 120.8}, "r²SCAN+rVV10 against PBEsol": {"on_each_member's_sign": {"agree": 3, "disagree": 0}, "on_each_pair's_order": {"agree": 2, "disagree": 0, "too_close_to_tell": 1}, "mean_difference": 0.038, "mean_absolute_difference_as_percent_of_the_mean_size": 5.4, "mean_absolute_difference_in_changes_between_members_as_percent_of_their_mean_size": 107.5}}}, {"quantity": "adsorption energy, in eV", "methods_and_checks": ["Plane-wave PAW in the DFT code. Sites and paths were searched on a learned potential that was corrected to each member's first method, and were converged in every semilocal one, while any hybrid's values are single points. An adsorption energy is from the clean slab and the free atom, and is negative where the atom binds. Against 26 measured adsorption energies of metal atoms, nearly all on metals, r²SCAN+rVV10's median error is 26% (0.53 eV; always guessing the measured median gives 15%), and it binds too strongly in 21. That misses our mark of 10%."], "members": [{"member": "Co", "note": "Its own record lists a doubt, and the adatom is only metastable on the surface. A rearranged structure has an adsorption energy of -4.20 eV in r²SCAN+rVV10.", "r²SCAN+rVV10": -3.622, "PBEsol": -4.237, "RPBE": -2.989}, {"member": "Cu", "r²SCAN+rVV10": -3.653, "PBEsol": -3.561, "RPBE": -2.66}, {"member": "Mo", "r²SCAN+rVV10": -2.904, "PBEsol": -3.893, "RPBE": -2.72}, {"member": "Ru", "note": "Its own record lists a doubt, and the adatom is only metastable on the surface. A rearranged structure has an adsorption energy of -5.35 eV in r²SCAN+rVV10.", "r²SCAN+rVV10": -5.175, "PBEsol": -6.05, "RPBE": -4.672}, {"member": "W", "note": "Its own record lists a doubt, and the adatom is only metastable on the surface.", "r²SCAN+rVV10": -4.342, "PBEsol": -5.071, "RPBE": -3.835}], "agreement": {"margin": 0.02, "all methods": {"on_each_member's_sign": {"agree": 5, "disagree": 0}, "on_each_pair's_order": {"agree": 8, "disagree": 2}}, "PBEsol against r²SCAN+rVV10": {"on_each_member's_sign": {"agree": 5, "disagree": 0}, "on_each_pair's_order": {"agree": 8, "disagree": 2}, "mean_difference": -0.623, "mean_absolute_difference_as_percent_of_the_mean_size": 16.8, "mean_absolute_difference_in_changes_between_members_as_percent_of_their_mean_size": 46.0}, "RPBE against r²SCAN+rVV10": {"on_each_member's_sign": {"agree": 5, "disagree": 0}, "on_each_pair's_order": {"agree": 8, "disagree": 2}, "mean_difference": 0.564, "mean_absolute_difference_as_percent_of_the_mean_size": 14.3, "mean_absolute_difference_in_changes_between_members_as_percent_of_their_mean_size": 33.2}}}]}